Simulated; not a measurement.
{"formula": "Sc2Au2Sn", "space_group": "P4/mbm", "property": "electron–phonon coupling and superconductivity", "method": {"name": "An attempt at harmonic phonons and their coupling to the electrons by linear response in r²SCAN, without spin–orbit coupling", "program": "dft", "known_error": "In our tests, several metals that have been made had an imaginary phonon in PBEsol, and of the 48 that didn't, three had one in r²SCAN."}, "notes": ["The remaining notes are on the crystal's structure and ground state.", "A real form can lie above another if it is made at high pressure or temperature. DFT can also misrank two forms, as r²SCAN puts rutile above anatase, and hcp Co above bcc."], "structure": {"cell": {"a": 7.608, "c": 3.516}, "sites": [["Sc", "4g", 0.1671, 0.6671, 0], ["Au", "4h", 0.3701, 0.8701, 0.5], ["Sn", "2b", 0, 0, 0.5]], "relaxed_in": "r²SCAN", "starting_structure": "a calculated one from the Materials Project"}, "values": {"electron_phonon_coupling_lambda": null, "superconducting_temperature_K": null}, "ground_state": {"method": "r²SCAN", "program": "dft", "energy_above_hull_meV_per_atom": 50, "magnetic_order": "none"}, "notes_on_the_results": {"notes": ["No value is given. In r²SCAN it has an imaginary harmonic phonon, of 6.9i meV at q = (0, 0, 0.5) in the reciprocal axes of the cell that is given. The crystal may distort, or be held by its atoms' own motion, or the functional may be wrong. In that phonon, Au has 61% of the atoms' mean square displacement and Sc 39%. That displacement is 61% along c and 39% in the plane of a and b. Of the mean square motion between Au and its nearest neighbours (Sc, Sn and Au), nearly all is across the bonds. Spin–orbit coupling is left out, which may matter with Au.", "The remaining notes are on the crystal's structure and ground state.", "Another structure of this formula, one from the Materials Project in space group P4_2/mnm, lies 17 meV per atom below the crystal."]}, "run_times": {"this_property": ["r²SCAN single point, 2 runs (10 atoms): 7 s (63 k-points) and 14 s (448 k-points) on 4 vCPUs.", "r²SCAN relaxation (10 atoms, 192 k-points, 2 steps): 7 s on 16 vCPUs (AMD EPYC).", "r²SCAN DFPT electron–phonon coupling with its ground state, Boltzmann resistivity and Eliashberg equations, stopped early after an imaginary phonon (10 atoms, 216 k-points, 8-point q-mesh): 3.3 min on 60 vCPUs (Intel Xeon).", "Together these used 3.3 vCPU-hours."]}}